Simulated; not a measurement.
{"formula": "LiYGa4", "space_group": "P-6m2", "property": "surface energy and work function", "of": {"face": "(1 0 -1 1)", "terminations": ["Li, with Ga at 0.47 Å beneath it as cut", "Ga, with YGa at 1.42 Å beneath it as cut"]}, "method": {"name": "r²SCAN on a slab", "program": "dft", "known_error": "In our r²SCAN tests, work functions were 0.2 eV too low on average and up to 0.7 (37 faces of 16 crystals), and five elements' mean surface energies within 21% of measurement; compounds' are untested."}, "notes": ["The surface stress is rough: in our test on one face of a metal, it went from 0.8 to 1.9 N/m with the mesh and the thickness.", "The cut breaks 17.8 Li–Ga (2.80 to 3.13 Å), 17.8 Y–Ga (2.92 to 3.28 Å), 8.9 Ga–Ga (2.55 to 3.08 Å) and 3.0 Li–Y (3.46 Å) bonds per nm², for the two new faces together.", "The slab's two sides differ, so its energy and stress are their means, and any pair of numbers is in the order of the terminations.", "The slab is bare and stoichiometric. A learned potential (PET-OMat) chose its cut and starting positions, from which r²SCAN relaxed it, with its middle held. A reconstruction may have been missed, and no other thickness was tried."], "caution": "Some of these results are doubtful; see the notes after them.", "structure": {"cell": {"a": 4.297, "c": 6.911}, "sites": [["Li", "1a", 0, 0, 0], ["Y", "1b", 0, 0, 0.5], ["Ga", "2h", "1/3", "2/3", 0.1891], ["Ga", "2i", "2/3", "1/3", 0.2769]], "relaxed_in": "r²SCAN", "starting_structure": "a measured one from the Crystallography Open Database", "slab": {"atoms": 30, "thickness_A": 16.4, "surface_cell": {"a": 4.3, "b": 8.14, "gamma": 74.7}}}, "values": {"mean_surface_energy_J_per_m2": 1.11, "work_function_eV": [3.35, 3.92], "mean_tensile_surface_stress_averaged_over_directions_N_per_m": 1.0, "outer_atoms_move_out_from_slab_middle_A": [{"Li": -0.29}, {"Ga": -0.59}]}, "ground_state": {"method": "r²SCAN", "program": "dft", "energy_above_hull_meV_per_atom": 0, "magnetic_order": "none"}, "notes_on_the_results": {"notes": ["Relaxing forms new Ga–Ga bonds of 2.58 Å in place of severed ones.", "It moves Ga atoms by up to 1.1 Å, so the values are of a face that has rearranged, and may no longer end as it was cut.", "Another cut of this face gives 1.12 J/m², as the mean of its two sides."]}, "run_times": {"this_property": ["The learned potential PET-OMat, first guess at the structure, which DFT may not use (6 atoms): 7 s on 4 vCPUs (Intel Xeon).", "The learned potential PET-OMat, screening and relaxations of candidate slabs, 3 runs (at most 112 atoms): from 56 s (1 face) to 6.8 min (12 faces) on 16 vCPUs (AMD EPYC), summing to 8.7 min.", "r²SCAN relaxation in a fixed cell (12 atoms, 81 k-points, cell with vacuum, 5 steps): 14 s on 4 vCPUs (AMD EPYC 9R45).", "r²SCAN relaxation in a fixed cell, 5 runs (cell with vacuum): from 24 s (24 atoms, 54 k-points, 6 steps) to 2.6 min (60 atoms, 25 k-points, 5 steps) on 16 vCPUs, summing to 5.6 min.", "r²SCAN single point, 7 runs: from 19 s (12 atoms, 169 k-points, cell with vacuum) to 5.4 min (30 atoms, 91 k-points, cell with vacuum) on 4 vCPUs (Intel Xeon), summing to 14 min.", "r²SCAN single point, 3 runs (24 atoms, 104 k-points, cell with vacuum): 21 to 43 s each on 16 vCPUs, summing to 88 s.", "r²SCAN single point (60 atoms, 49 k-points, cell with vacuum): 7 s on one H100 GPU.", "Together these used 5.2 vCPU-hours and 7 s of an H100.", "These runs were for 6 cuts of its faces together."]}}